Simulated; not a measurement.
{"formula": "YGaO3", "space_group": "P6_3cm", "property": "Seebeck coefficient against doping and temperature", "of": {"carriers": "holes"}, "method": {"name": "Boltzmann equation at a constant relaxation time, on HSE06's bands with spin–orbit coupling, as our own script fitted them to its levels and r²SCAN's", "program": "The DFT code and BoltzTraP2 26.3.1"}, "notes": ["BoltzTraP2 interpolated the bands from 67 k-points that symmetry leaves distinct, and misses further points near the edges by about 6 meV.", "Each mass is that of one parabolic band with as many holes and the same conductivity or Seebeck coefficient.", "The values without an axis are for grains of all orientations side by side.", "While one sign of carrier conducts, the coefficient depends on how the relaxation time changes with energy, and not on its length. The second set of values has scattering in proportion to the density of states, which in doped crystals missed measurements by more, nearly always falling short, and sometimes had the wrong sign.", "Doping only moves the Fermi level in the static crystal's bands, which is crude at 10²¹ per cm³. Phonon drag and polarons are left out, and whether the crystal can be so doped or so heated isn't calculated.", "The remaining notes are on the crystal's structure and ground state.", "A real form can lie above another if it is made at high pressure or temperature. DFT can also misrank two forms, as r²SCAN puts rutile above anatase, and hcp Co above bcc.", "The gap in r²SCAN is typically 20 to 30% too narrow, by our tests."], "caution": "Some of these results are doubtful; see the notes after them.", "values": {"net_doping_per_cm3": [1e+18, 1e+19, 1e+20, 1e+21], "seebeck_coefficient_microvolt_per_K": {"300 K": [825, 626, 428, 232], "600 K": [877, 678, 480, 281], "900 K": [899, 701, 502, 303]}, "seebeck_coefficient_with_scattering_by_density_of_states_microvolt_per_K": {"300 K": [784, 586, 388, 198], "600 K": [863, 665, 467, 270], "900 K": [895, 697, 499, 300]}, "seebeck_coefficient_by_axis_microvolt_per_K": {"a": {"300 K": [802, 604, 406, 212], "600 K": [867, 668, 470, 272], "900 K": [895, 697, 499, 300]}, "c": {"300 K": [844, 646, 447, 249], "600 K": [883, 685, 486, 287], "900 K": [902, 703, 505, 305]}}, "conductivity_over_relaxation_time_1e18_per_ohm_m_s": {"300 K": [0.0078, 0.078, 0.78, 7.5], "600 K": [0.006, 0.06, 0.6, 5.8], "900 K": [0.0048, 0.048, 0.48, 4.7]}, "conductivity_over_relaxation_time_by_axis_1e18_per_ohm_m_s": {"a": {"300 K": [0.0054, 0.054, 0.54, 5.0], "600 K": [0.0036, 0.036, 0.36, 3.5], "900 K": [0.0028, 0.028, 0.28, 2.7]}, "c": {"300 K": [0.013, 0.13, 1.3, 13], "600 K": [0.011, 0.11, 1.1, 11], "900 K": [0.0087, 0.087, 0.87, 8.5]}}, "fermi_level_below_the_valence_band_top_eV": {"300 K": [-0.19, -0.13, -0.07, 0.0], "600 K": [-0.43, -0.31, -0.19, -0.07], "900 K": [-0.69, -0.51, -0.33, -0.14]}, "conductivity_mass_in_electron_masses": {"300 K": [3.6, 3.6, 3.6, 3.7], "600 K": [4.7, 4.7, 4.7, 4.8], "900 K": [5.9, 5.9, 5.9, 6.0]}, "seebeck_mass_in_electron_masses": {"300 K": [13, 13, 13, 13], "600 K": [9.7, 9.7, 9.7, 9.4], "900 K": [7.7, 7.7, 7.7, 7.5]}, "highest_power_factor_over_relaxation_time_1e10_W_per_m_K2_s": {"300 K": 41, "600 K": 46, "900 K": 43}, "doping_at_that_power_factor_per_cm3": {"300 K": 1e+21, "600 K": 1e+21, "900 K": 1e+21}, "seebeck_coefficient_at_that_power_factor_microvolt_per_K": {"300 K": 232, "600 K": 281, "900 K": 303}, "gap_of_these_bands_eV": 4.75}, "structure": {"cell": {"a": 6.052, "c": 11.622}, "sites": [["Y", "2a", 0, 0, 0], ["Y", "4b", "1/3", "2/3", 0.0409], ["Ga", "6c", 0.3343, 0, 0.2743], ["O", "2a", 0, 0, 0.2957], ["O", "4b", "1/3", "2/3", 0.2566], ["O", "6c", 0.3071, 0, 0.1124], ["O", "6c", 0.3591, 0, 0.4353]], "relaxed_in": "r²SCAN", "starting_structure": "a calculated one from the Materials Project"}, "ground_state": {"method": "r²SCAN", "program": "dft", "energy_above_hull_meV_per_atom": 38, "magnetic_order": "none"}, "notes_on_the_results": {"notes": ["The bands are r²SCAN's, corrected by a fit to HSE06's own levels at 36 k-points. Near the edges the fit misses a point that is left out of it by about 5 meV, on average.", "The bands have a gap of 4.75 eV, against a gap of 3.68 eV in r²SCAN with spin–orbit coupling.", "Within 0.3 eV of their top, the valence bands have maxima at M (one valley, with one spin), at M (3 valleys, with one spin), at Γ (one valley, 0.02 eV lower), at M (3 valleys, 0.02 eV lower) and further off at other points. Near the valence band's top the fit misses one of HSE06's own levels by 28 meV, so a valley there may be only the fit's, and the holes' masses and coefficients may be well off. Valleys with a barrier of under 15 meV between them count as one. Where the coupling parts the spins, a valley that is named for a point may lie beside it.", "The highest power factor is sought among the dopings of 10¹⁷ to 10²¹ per cm³ that give the coefficient the carriers' own sign, and leave the Fermi level within 0.5 eV of the gap. At 300, 600 and 900 K it is still rising at one of those limits.", "The remaining notes are on the crystal's structure and ground state.", "Another structure of this formula, one built by analogy in space group Pnma, lies 7 meV per atom below the crystal."], "on_the_method": {"known_error": "In our only tests with gaps over 1 eV in r²SCAN, on three oxides and TiCoSb, whose gaps reach 2.2 eV, it fell short of all 14 measured coefficients, typically by a third."}}, "run_times": {"this_property": ["r²SCAN+SOC single point with band energies, 4 runs (30 atoms, 32 k-points): from 47 s (bands at 6 k-points) to 2.7 min (bands at 60 k-points) on 16 vCPUs, summing to 6.3 min.", "Gaussian-process model of a hybrid's correction to the bands, 3 runs: 2 s each on 4 vCPUs (AMD EPYC), summing to 6 s.", "HSE06+SOC single point with band energies, 5 runs (30 atoms, 18 k-points, bands at 6 k-points, light settings): 4.5 to 6.0 min each on 32 vCPUs (AMD EPYC), summing to 25 min.", "BoltzTraP2, band interpolation and Boltzmann transport (30 atoms, 48 bands, 67 irreducible k-points): 12 s on 4 vCPUs (AMD EPYC).", "BoltzTraP2, band interpolation and search for valleys (30 atoms, 48 bands, 67 irreducible k-points): 3 s on 4 vCPUs (AMD EPYC).", "Together these used 15 vCPU-hours."]}}